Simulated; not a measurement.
{"reaction": "SnH2 → SnH + H", "what": "Loss of H from tin dihydride as a radical, in the gas", "about": "Each species is calculated as one uncharged molecule in vacuum, in its lowest form found, whatever its form in a real solid, liquid or vapour. Molecules are chosen to fill series, and some have never been made.", "series": ["Loss of H from MH2 as a radical, in the gas", "Loss of X from SnX2 as a radical, in the gas", "Loss of H from SnHₙ as a radical, in the gas"], "method": {"program": "The DFT code, in Gaussian basis sets, with all electrons and scalar relativity (X2C).", "structures": "Shapes, conformers and spins were searched with the learned potential OrbMol-v2. The lowest few of each spin were then relaxed in PBE0-D3(BJ), which also gave the harmonic vibrations. That used x2c-TZVPPall on C and H, and the energies' basis on other atoms.", "energies": "Single points on those structures, each with a search for lower electronic states, in x2c-TZVPPall (quadruple zeta from K on) with added diffuse functions, and with no counterpoise correction. Open shells are unrestricted, and so is a singlet where that lowers it. Each species has the spin that is lowest in ωB97M-V, which is the main method. ωB97M(2) is a double hybrid.", "CCSD(T)": "On restricted Hartree–Fock orbitals, in x2c-TZVPPall, plus MP2's change on going to x2c-QZVPPall with added diffuse functions. Hf to Hg instead have cc-pwCVTZ-PP and cc-pwCVQZ-PP, with core potentials. The valence is correlated, with any shells just under it, and the rest is frozen. It isn't extrapolated to a complete basis.", "thermal_terms": "An ideal gas at 1 bar, of rigid rotors with PBE0-D3(BJ)'s unscaled harmonic vibrations. The entropy of modes under about 100 cm⁻¹ is damped by Grimme's formula. Only one conformer counts, so entropies and free energies of floppy molecules are rough. All the methods share these terms, and the spin–orbit shift.", "charges_and_bond_orders": "Intrinsic charges and spin populations come from the DFT code's own form of intrinsic atomic orbitals, and bond orders are Wiberg–Mayer indices in similar orbitals.", "spin_orbit_coupling": "Its shift is that of self-consistent two-component PBE0, in a triple-zeta basis with spin–orbit core potentials on heavy atoms. A light degenerate radical has its first-order lowering instead, and a free F, Cl or Br atom has its hydride's shift plus that lowering (an atom's from the DFT code's built-in PBE atom)."}, "check_against_measurements": "On 36 measured main-group bond enthalpies (nearly all to H, halogens or alkyls, and none of them to Ga or In), ωB97M-V is off by a mean of 10 kJ/mol (3.1%), and passes the marks that were set beforehand. Its changes between like molecules are 18% off, and 40 of the 40 clear ones have the right sign. The other methods' mean errors are PBE0-D3(BJ) 4.7% on 39, r²SCAN-D4 5.4% on 39, ωB97M(2) 3.3%, CCSD(T) 3.3% on 38. Cases that the two ωB97M functionals were probably fitted to don't count for those.", "check_of_the_search": "Of 139 random reactions that were searched again, with 2.5 times the effort and other random starts, 0 of 263 species and 2 of 32 saddles came out over 4 kJ/mol lower. The largest fall in a barrier was 41 kJ/mol (13%). The reaction enthalpies moved by a mean of 0.1 kJ/mol (0.04%). That leaves out 1 whose repeat hadn't ended.", "doubts": ["SnH has a degenerate ground state, whose spin–orbit lowering (about 13 kJ/mol to first order) is treated only roughly, and may be missed in part or wholly. Every method shares that error."], "products_less_reactants": {"enthalpy_at_298_K_kJ_per_mol": {"ωB97M-V": 252.6, "PBE0-D3(BJ)": 244.2, "r²SCAN-D4": 247.1, "ωB97M(2)": 252.7, "CCSD(T)": 252.9}, "agreement": "The 5 values agree on its sign. They span 9 kJ/mol, or 3% of ωB97M-V's.", "its_parts_kJ_per_mol": {"ωB97M-V electronic energy": 278.1, "spin–orbit shift": -15.1, "PBE0-D3(BJ) zero-point energy": -15.2, "heating to 298 K": 4.7}, "PBE0-D3(BJ)_entropy_at_298_K_J_per_mol_K": 98, "ωB97M-V_Gibbs_energy_at_1_bar_kJ_per_mol": {"298 K": 223, "500 K": 203, "700 K": 182}, "D3(BJ)_dispersion's_part_of_PBE0's_value_kJ_per_mol": 1.2}, "the_broken_bond_in_PBE0-D3(BJ)": {"ligand": "H", "distances_Å": {"Sn–H": 1.774}, "bond_order": 0.97, "relaxed_force_constant_N_per_m": 176, "ligand's_intrinsic_charge_e": -0.16, "ligand's_Bader_charge_e": -0.42, "electronic_energy_to_part_the_unrelaxed_fragments_kJ_per_mol": 269, "their_relaxation_afterwards_kJ_per_mol": {"the rest": 0, "the ligand": 0}}, "ceilings_on_the_rate": {"method": "A rough ceiling, as no path was searched: the equilibrium constant, times the rate at which the two products would rejoin if every collision of hard spheres 5 Å across did so, and at most kT/h. A barrier to rejoining, a change of spin or the need to line up makes the real rate lower, perhaps by powers of ten. It's the forward rate alone, in the high-pressure limit, so a small molecule at a reactor's pressure can be far slower, and a surface far faster. The rates aren't checked against measurements, and an error of 10 kJ/mol changes one 8-fold at 300 °C. The methods share their entropies, whose error can be tenfold too, and isn't in the spread.", "200 °C": {"log10_of_the_rate_per_s": {"ωB97M-V": -12.1, "PBE0-D3(BJ)": -11.2, "r²SCAN-D4": -11.5, "ωB97M(2)": -12.1, "CCSD(T)": -12.1}, "spread_across_methods_in_powers_of_ten": 1.0, "in_ωB97M-V": {"set_by": "the products' parting", "ΔH_kJ_per_mol": 255, "log10_of_the_prefactor_of_exp(−ΔH/RT)_per_s": 16.0}}, "300 °C": {"log10_of_the_rate_per_s": {"ωB97M-V": -7.2, "PBE0-D3(BJ)": -6.5, "r²SCAN-D4": -6.7, "ωB97M(2)": -7.2, "CCSD(T)": -7.3}, "spread_across_methods_in_powers_of_ten": 0.8, "in_ωB97M-V": {"set_by": "the products' parting", "ΔH_kJ_per_mol": 256, "log10_of_the_prefactor_of_exp(−ΔH/RT)_per_s": 16.1}}, "400 °C": {"log10_of_the_rate_per_s": {"ωB97M-V": -3.8, "PBE0-D3(BJ)": -3.2, "r²SCAN-D4": -3.4, "ωB97M(2)": -3.8, "CCSD(T)": -3.8}, "spread_across_methods_in_powers_of_ten": 0.7, "in_ωB97M-V": {"set_by": "the products' parting", "ΔH_kJ_per_mol": 257, "log10_of_the_prefactor_of_exp(−ΔH/RT)_per_s": 16.1}}}, "species": [{"species": "SnH2", "name": "tin dihydride", "formula": "H2Sn", "spin": "singlet", "spins_tried": ["singlet", "triplet"], "starts_relaxed": {"by the learned potential": 18, "by DFT, until clearly higher": 6}, "in_PBE0-D3(BJ)": {"bonds_to_the_centre": [{"ligand": "H", "count": 2, "distances_Å": {"Sn–H": 1.774}, "bond_order": 0.97, "relaxed_force_constant_N_per_m": 176, "ligand's_intrinsic_charge_e": -0.16}], "angles_degrees": {"H–Sn–H": [91]}, "centre's_charge_e": {"intrinsic": 0.32, "Bader": 0.84}, "dipole_moment_D": 0.67, "highest_filled_level_eV": -6.62, "orbital_gap_eV": 3.63, "zero_point_energy_kJ_per_mol": 25.4, "entropy_at_298_K_J_per_mol_K": 230, "strongest_harmonic_infrared_bands_[cm⁻¹,km/mol]": [[786, 76], [1730, 846]], "atoms_Å": "Sn 0.000 0.000 0.000; H 1.169 0.105 -1.330; H 1.075 -1.102 0.882"}}, {"species": "SnH", "name": "tin monohydride", "formula": "HSn", "spin": "doublet", "⟨S²⟩_in_ωB97M-V": 0.753, "spins_tried": ["doublet", "quartet"], "starts_relaxed": {"by the learned potential": 18, "by DFT, until clearly higher": 2}, "in_PBE0-D3(BJ)": {"bonds_to_the_centre": [{"ligand": "H", "count": 1, "distances_Å": {"Sn–H": 1.779}, "bond_order": 0.98, "relaxed_force_constant_N_per_m": 173, "ligand's_intrinsic_charge_e": -0.16}], "centre's_charge_e": {"intrinsic": 0.16, "Bader": 0.43}, "centre's_intrinsic_spin_population": 1.02, "dipole_moment_D": 0.51, "highest_filled_level_eV": -4.98, "orbital_gap_eV": 1.86, "zero_point_energy_kJ_per_mol": 10.2, "entropy_at_298_K_J_per_mol_K": 213, "strongest_harmonic_infrared_bands_[cm⁻¹,km/mol]": [[1713, 435]], "atoms_Å": "Sn 0.000 0.000 0.000; H -0.101 0.952 1.499"}}, {"species": "H", "name": "hydrogen atom", "formula": "H", "smiles": "[H]", "spin": "doublet", "⟨S²⟩_in_ωB97M-V": 0.75}], "run_times": ["search over shapes, conformers and spins, with the learned potential OrbMol-v2, 2 runs (2 to 3 atoms): 11 to 14 s each on 4 vCPUs (AMD EPYC).", "PBE0-D3(BJ) relaxations and vibrations, in the DFT code, 3 runs (1 to 3 atoms): 4 to 38 s each on 4 vCPUs (AMD EPYC, Intel Xeon).", "single points in four functionals, with PBE0's charges and bond orders, in the DFT code, 3 runs (1 to 3 atoms): 7 to 30 s each on 4 vCPUs (AMD EPYC, Intel Xeon).", "PBE0 single points without and with spin–orbit coupling, in the DFT code, 3 runs (1 to 3 atoms): 3 to 10 s each on 4 vCPUs (AMD EPYC).", "CCSD(T) in a triple-zeta basis, and MP2 in a quadruple-zeta one, in the DFT code, 3 runs (1 to 3 atoms): 2 to 10 s each on 4 vCPUs (AMD EPYC).", "PBE0-D3(BJ) single points of the two unrelaxed fragments, in the DFT code (2 atoms): 7 s on 4 vCPUs (AMD EPYC)."]}